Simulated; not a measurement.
{"formula": "Tl3SbS3", "space_group": "R3m", "property": "point defect", "of": {"defect": "S vacancy"}, "method": {"name": "HSE06 supercell at one k-point, with the atoms held where r²SCAN+rVV10 left them after a search in PBEsol, and corrected for its size", "program": "VASP 6.6.1, with our DFT code for the band gap and the permittivities, and pydefect 0.10.1 for the correction", "known_error": "Seven anion vacancies' levels were 0.5 eV from measured ones on average."}, "notes": ["Charges from +4 to 0 were calculated, in a supercell of 56 atoms whose images lie 12.1 Å apart. There, at one mean-value k-point, away from Γ, VASP relaxed eight defect structures with PBEsol, and then, with r²SCAN+rVV10, the best at each charge that the defect held. A relaxation stops, often at its first step in the second functional, once it is predicted to gain under 4 meV more in the first or 8 meV in the second, and that gain is counted. One that runs out of steps may have up to 50 meV left. The size correction (after Kumagai and Oba) uses a static permittivity of 18 to 24 by axis.", "The remaining notes are on the crystal's structure and ground state.", "The gap in r²SCAN+rVV10 is typically 20 to 30% too narrow, by our tests.", "With spin–orbit coupling a gap in r²SCAN+rVV10 is usually too narrow, so it needn't be nearer the real one than the gap without."], "caution": "Some of these results are doubtful; see the notes after them.", "values": {"host_band_gap_eV": 1.93, "stable_charges": [2, 1, 0], "further_charges_may_be_stable": true, "transition_levels": [{"charges": "+2/+1", "above_valence_band_eV": 0.88, "below_conduction_band_eV": 1.05}, {"charges": "+1/0", "above_valence_band_eV": 1.04, "below_conduction_band_eV": 0.89}]}, "structure": {"cell": {"a": 9.525, "c": 7.39}, "sites": [["Tl", "9b", 0.128, 0.872, 0], ["Sb", "3a", 0, 0, 0.5694], ["S", "9b", 0.13, 0.87, 0.411]], "relaxed_in": "r²SCAN+rVV10", "starting_structure": "a calculated one from the Materials Project"}, "ground_state": {"method": "r²SCAN+rVV10", "program": "our DFT code", "energy_above_hull_meV_per_atom": 0, "magnetic_order": "none"}, "notes_on_the_results": {"notes": ["VASP then ran HSE06 on three of the defect's structures and on the perfect cell, with the atoms held. Those are the states that were stable in r²SCAN or might become so, and the hybrid hasn't tested any other charge. The valence-band top is the perfect cell's highest level, moved by r²SCAN's step from its k-point to the true top, and the gap of 1.9 eV is HSE06's by our DFT code. These values leave out spin–orbit coupling, which narrows the ground state's gap by 0.32 eV.", "As the Fermi level rises through the gap, the defect's charge goes from +2 to +1, then 0. (+2/+1) lies 0.88 eV above the valence-band top and 1.05 eV below the conduction-band bottom. (+1/0) lies 1.04 eV above the valence-band top and 0.89 eV below the conduction-band bottom. No negative state was found to be stable in the gap.", "Counting from the valence-band top, the study from r²SCAN+rVV10's energies, in the same gap, has (+2/+1) at 0.73 eV; (+1/0) at 1.01 eV.", "At a charge of +2, its nearest Sb (at first 2.44 Å away) moves about 0.85 Å outwards, and one S and one Sb have formed a bond of 2.62 Å. At a charge of +1, with one unpaired electron and 58% of the atoms' spin on one Sb, its nearest Sb (at first 2.44 Å away) moves about 0.25 Å inwards. At a charge of 0, its nearest Sb (at first 2.44 Å away) moves about 0.3 Å inwards.", "No run was made at a negative charge, since the search stops where PBEsol shows no level of the defect's own for more electrons, so such a state isn't ruled out.", "The charge +1 is stable by only 0.08 eV, which is within this method's error, so it may not be stable at all."]}, "run_times": {"this_property": ["Our DFT code, r²SCAN single point, 2 runs (7 atoms): 7 s (54 k-points) and 9 s (6×6×6 k-mesh) on 4 vCPUs (AMD EPYC).", "Our DFT code, r²SCAN single point with band energies, 3 runs (7 atoms, 54 k-points): from 7 s (bands at 12 k-points) to 13 s (bands at 62 k-points) on 4 vCPUs (AMD EPYC), summing to 32 s.", "Our DFT code, HSE06 single point with band energies (7 atoms, 54 k-points, bands at 2 k-points): 30 s on 16 vCPUs (AMD EPYC).", "Our DFT code, r²SCAN single point with band energies (7 atoms, 100 k-points, bands at 4 k-points): 7 s on 4 vCPUs (AMD EPYC).", "Our DFT code, r²SCAN DFPT Γ-point phonons, permittivity and Born charges with their ground state (7 atoms, 100 k-points, further k-points of its own for the field's response): 26 s on 16 vCPUs (AMD EPYC).", "pydefect, finite-size charge corrections, 11 runs: 2 to 3 s each on 4 vCPUs, summing to 23 s.", "Its runs, timed or not, include those on the perfect crystal, and the semilocal search for the defect's structures."]}}